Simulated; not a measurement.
{"formula": "LiUNbO6", "space_group": "P2_1/c", "property": "lattice thermal conductivity", "of": {"temperature_K": 300}, "method": {"name": "the phonons' Boltzmann equation with three-phonon, four-phonon and isotope scattering, and wave-like tunnelling between branches, on forces from r²SCAN", "program": "The DFT code, phono3py 4.13 and FourPhonon 1.3, with our own scripts for the force constants", "known_error": "In our test of r²SCAN near 300 K on 44 crystals that are bonded in three dimensions, it lay typically 13% above single crystals' measured values and 50% above polycrystals', and one in ten was off by a factor of 2."}, "notes": ["The crystal is taken as perfectly ordered, and any mixing of its elements on one kind of site, as in a solid solution, would usually lower the conductivity, and greatly if their masses differ widely.", "The conductivity is a mean over directions, for the perfect lattice as it is at 0 K, whether or not that survives to this temperature.", "The force constants were fitted to the forces in 70 randomly displaced supercells, with Born charges found by perturbation theory with r²SCAN.", "The strongest bonds set the cubic forces' share, which says little of a loosely held atom.", "The carriers' medians are weighted by the heat that each mode carries, and that of the free path needn't be the product of the other two. These medians follow whichever modes still carry the heat, so more scattering can raise them.", "The carriers' speed along a direction is only its part that way, and the figures that name no direction are of the mean.", "Branches are counted from the lowest at each wavevector.", "The phonons' mesh has 175 wavevectors, and a listed mode's share of the heat is that of all its equivalent wavevectors together. The modes nearest Γ also stand for the longer waves that the mesh misses, so their shares, and those of the lowest frequencies, depend on the mesh.", "Tunnelling between branches is in the conductivity, and is left out of the shares of the heat and of the medians.", "Wavevectors q are in the reciprocal axes of the conventional cell.", "The vibrations are calculated without spin–orbit coupling, which can shift them with such heavy atoms.", "The remaining notes are on the crystal's structure and ground state.", "Where empty 5f levels set the gap, that in r²SCAN can be far narrower than a hybrid functional's, and we haven't tested it against measurement.", "With spin–orbit coupling a gap in r²SCAN is usually too narrow, so it needn't be nearer the real one than the gap without."], "caution": "The crystal's structure or ground state is in some doubt; see the notes after the results.", "structure": {"cell": {"a": 10.244, "b": 6.439, "c": 7.551, "beta": 100.81}, "sites": [["Li", "4e", 0.0014, 0.0001, 0.3184], ["U", "4e", 0.307, 0.1987, 0.5786], ["Nb", "4e", 0.2748, 0.7493, 0.8192], ["O", "4e", 0.0975, 0.7483, 0.275], ["O", "4e", 0.1251, 0.161, 0.5332], ["O", "4e", 0.296, 0.0527, 0.2855], ["O", "4e", 0.3035, 0.0477, 0.868], ["O", "4e", 0.3107, 0.6745, 0.0788], ["O", "4e", 0.4875, 0.2176, 0.6249]], "relaxed_in": "r²SCAN", "starting_structure": "a calculated one from the Materials Project"}, "values": {"conductivity_W_per_m_K": 3.4, "conductivity_by_axis_W_per_m_K": {"a": 2.0, "b": 3.9, "c": 4.2}, "principal_conductivities_W_per_m_K": [2.0, 3.9, 4.2], "isotopically_pure_conductivity_W_per_m_K": 3.4, "conductivity_in_100_nm_grains_W_per_m_K": 2.6, "conductivity_by_axis_within_one_100_nm_grain_W_per_m_K": {"a": 1.5, "b": 3.1, "c": 3.3}, "frequency_below_which_heat_is_carried_in_100_nm_grains_cm-1": {"50%": 70, "90%": 418}, "percent_of_heat_by_the_lowest_three_branches_in_100_nm_grains": 46, "lattice_thermal_diffusivity_mm2_per_s": 1.4, "isochoric_heat_capacity_MJ_per_m3_K": 2.35, "heat_carriers": {"median_free_path_nm": 25, "median_speed_km_per_s": 2.5, "median_lifetime_ps": 7.3, "percent_of_heat_capacity_that_carries_half_the_heat": 0.72}, "heat_carriers_along_the_best_direction": {"median_speed_km_per_s": 2.3, "median_lifetime_ps": 7.5, "percent_of_heat_capacity_that_carries_half_the_heat": 0.42}, "heat_carriers_along_the_worst_direction": {"median_speed_km_per_s": 2.2, "median_lifetime_ps": 8.9, "percent_of_heat_capacity_that_carries_half_the_heat": 0.18}, "frequency_below_which_heat_is_carried_cm-1": {"50%": 57, "90%": 271}, "percent_of_heat_by_frequency_cm-1": {"0 to 100": 76, "100 to 200": 13, "200 to 300": 2, "300 to 400": 2, "400 to 500": 2, "500 to 600": 1, "over 600": 4}, "percent_of_heat_by_branch": {"1": 19, "2": 21, "3": 17, "4": 8, "5": 6, "6": 2, "7 to 108": 27}, "modes_that_carry_the_most_heat": [{"branch": 1, "at": "q = (1/5, 0, 0)", "equivalent_wavevectors": 2, "frequency_cm-1": 15, "speed_km_per_s": 2.2, "lifetime_ps": 200, "percent_of_heat": 4.9}, {"branch": 3, "at": "q = (0, 1/7, 0)", "equivalent_wavevectors": 2, "frequency_cm-1": 49, "speed_km_per_s": 6.3, "lifetime_ps": 15, "percent_of_heat": 3.7}, {"branch": 3, "at": "q = (0, 0, 1/5)", "equivalent_wavevectors": 2, "frequency_cm-1": 56, "speed_km_per_s": 5.5, "lifetime_ps": 12, "percent_of_heat": 2.8}, {"branch": 1, "at": "q = (0, 0, 1/5)", "equivalent_wavevectors": 2, "frequency_cm-1": 21, "speed_km_per_s": 2.4, "lifetime_ps": 58, "percent_of_heat": 2.6}, {"branch": 3, "at": "q = (1/5, 1/7, 0)", "equivalent_wavevectors": 4, "frequency_cm-1": 54, "speed_km_per_s": 5.8, "lifetime_ps": 7.4, "percent_of_heat": 2.5}, {"branch": 2, "at": "q = (0, 1/7, 0)", "equivalent_wavevectors": 2, "frequency_cm-1": 26, "speed_km_per_s": 3.4, "lifetime_ps": 36, "percent_of_heat": 2.5}, {"branch": 2, "at": "q = (0, 1/7, 1/5)", "equivalent_wavevectors": 4, "frequency_cm-1": 38, "speed_km_per_s": 2.9, "lifetime_ps": 25, "percent_of_heat": 2.5}, {"branch": 2, "at": "q = (1/5, 1/7, 0)", "equivalent_wavevectors": 4, "frequency_cm-1": 30, "speed_km_per_s": 3.1, "lifetime_ps": 25, "percent_of_heat": 2.5}], "heat_capacity_weighted_anharmonic_linewidth_percent_of_frequency": 3.6, "cubic_forces_at_classical_thermal_displacements_percent_of_harmonic": 15, "four_phonon_percent_of_heat_carrying_phonons_scattering": 9, "tunnelling_percent_of_conductivity": 17}, "ground_state": {"method": "r²SCAN", "program": "dft", "energy_above_hull_meV_per_atom": 0, "magnetic_order": "none"}, "notes_on_the_results": {"notes": ["The direction of the lowest principal value lies 3° from the normal to b and c.", "The conductivity would be 9% higher without four-phonon scattering, and unchanged in the relaxation-time approximation.", "Our own correction for the longest sound waves, which phono3py's mesh samples poorly, gives 13% of the conductivity.", "The grains' walls are taken to scatter every phonon. The conductivity in grains includes 0.58 W/(m K) of tunnelling, which was calculated again with the walls' scattering added to the modes' widths. The values by axis within one grain include tunnelling.", "Tunnelling isn't calculated again for the mean values without four-phonon scattering and with one isotope of each element, but is held at 0.58 W/(m K).", "By the fitted force constants, the lowest optical mode at Γ is 53 cm⁻¹, moving the atoms mostly along c, with 68% of its kinetic energy on U, 16% on Nb and 15% on O; and the lowest mode of the waves that double the cell, at q = (1/2, 0, 0), is 31 cm⁻¹, moving the atoms mostly along c, with 59% of its kinetic energy on U, 21% on Nb and 19% on O. Under 40 cm⁻¹ the fit can be off by tens of cm⁻¹, and can hide a weak instability. A mode can be low because its atoms are heavy, so these shares needn't show which atom is held most loosely.", "A separate calculation of its harmonic spectrum, by frozen waves, found no imaginary mode at its own wavevectors.", "The remaining notes are on the crystal's structure and ground state.", "The ground state's band edges weren't searched for again with spin–orbit coupling, so its gap with that may be too wide."]}, "run_times": {"this_property": ["Drawing of randomly displaced supercells: 5 s on 4 vCPUs (AMD EPYC).", "r²SCAN single point, 74 runs: from 10 s (144 atoms, 2 k-points) to 84 s (180 atoms, 4 k-points) on 16 vCPUs, summing to 39 min.", "r²SCAN DFPT permittivity and Born charges with their ground state (36 atoms, 36 k-points, 144-point k-mesh for the field's response in a reduced basis): 4.2 min on 16 vCPUs (AMD EPYC).", "phono3py and FourPhonon, phonon Boltzmann transport with three-phonon scattering and randomly sampled four-phonon processes, after a fit of force constants to given forces (36 atoms, 175 three-phonon q-points): 20 min on 16 vCPUs (AMD EPYC).", "Together these used 17 vCPU-hours."]}}